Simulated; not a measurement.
{"formula": "Ca2La3Pd2", "space_group": "C2/m", "property": "Bader charges", "method": {"name": "r²SCAN, with Bader's analysis of the density", "program": "our DFT code", "known_error": "In our tests on over 100 crystals, our DFT code's and VASP's mean charges of an element differed by 0.01 e in the median, and by about 0.3 e at most, in perchlorates, where our DFT code's match a calculation with all the electrons."}, "notes": ["Sites are numbered by element in the order of the structure's list, and are given only where an element's atoms differ by 0.05 e or more.", "A Bader charge is not an oxidation state: in a salt it's usually smaller, and in an alloy it also counts how the atoms share the space.", "Our own script averages the atoms' charges, and gives any maximum of the density on a bond between two like atoms of a non-metal or metalloid to those atoms.", "Electrons between the atoms, as in an electride, count as an atom's unless the density has a maximum there."], "structure": {"cell": {"a": 13.325, "b": 3.986, "c": 9.591, "beta": 118.85}, "sites": [["Ca", "4i", 0.3277, 0, 0.1902], ["La", "2a", 0, 0, 0], ["La", "4i", 0.1187, 0, 0.4395], ["Pd", "4i", 0.3328, 0, 0.7542]], "relaxed_in": "r²SCAN", "starting_structure": "a calculated one from the Alexandria database"}, "values": {"mean_charges_e": {"Ca": 1.17, "La": 0.61, "Pd": -2.09}, "charges_of_unlike_sites_e": {"La1": 0.65, "La2": 0.59}, "mean_basin_volumes_Å3": {"Ca": 19.3, "La": 35.8, "Pd": 38.6}}, "ground_state": {"method": "r²SCAN", "program": "our DFT code", "energy_above_hull_meV_per_atom": 36, "magnetic_order": "none"}, "run_times": {"this_property": ["Our DFT code, r²SCAN single point with Bader charges (7 atoms, 432 k-points): 14 s on 16 vCPUs (AMD EPYC)."]}}